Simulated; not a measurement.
{"formula": "Mg2Rh5AlSi2", "space_group": "P4/mbm", "property": "optical response and colour of a metal", "method": {"name": "r²SCAN", "program": "dft", "known_error": "In our tests on 21 metals, its reflectance near 633 nm missed the measured one by 4 percentage points in the median, but by 19 to 28 in copper, TiN and AuAl₂, and in an earlier test by 38 in VN."}, "notes": ["The spectrum is that of independent particles, without local fields or spin–orbit coupling. The free electrons' damping isn't calculated, but taken as 0.1 eV. The transitions between bands are smeared by 0.1 eV, and their lifetimes, which would smooth peaks and dips, are left out.", "A reflectance is a flat surface's at normal incidence, and the colour is that of its mirror reflection in daylight. They and ε are means over polarisations. The film is free-standing and has that mean ε, and the sunlight is AM1.5G. The sphere is far smaller than the wavelength, and a value for a range is a mean over photon energy.", "The lowest plasmon is taken as the first energy at which ε₁ rises through zero with an ε₂ under 2, or under 5 if that zero is sharp. The strongest peak of energy loss can lie far higher. Over 8 eV ε₁ often grazes zero, so the plasmon can be many eV wide, and another zero could have counted. Its energy hasn't been tested against measurement."], "values": {"unscreened_plasma_energy_of_free_electrons_eV": 3.07, "least_unscreened_plasma_energy_over_polarisations_eV": 2.3, "polarisation_of_plasmon_and_onset": "along c", "lowest_plasmon_eV": 20.09, "interband_onset_eV": null, "reflectance_percent": {"450 nm": 43, "550 nm": 50, "633 nm": 53, "650 nm": 54}, "permittivity_at_633_nm": {"ε1": -1.4, "ε2": 15}, "interband_ε2": {"0.5 eV": 38, "0.75 eV": 52, "1 eV": 40, "1.25 eV": 31, "1.5 eV": 21, "2 eV": 15, "3 eV": 10, "5 eV": 7.0}, "plasmonic_quality_−ε1/ε2_at_633_nm": 0.09, "colour_CIELAB": {"L*": 76, "a*": 1, "b*": 8, "C*": 8}, "sunlight_absorbed_by_an_opaque_piece_percent": 45, "daylight_through_a_10_nm_film_percent": 33, "width_of_hyperbolic_range_eV": 0.0, "absorption_of_a_small_sphere_in_water_um2_per_um3": {"400 to 700 nm": 20, "700 to 1350 nm": 5.4}, "mean_interband_ε2_from_800_to_2500_nm": 37}, "structure": {"cell": {"a": 9.592, "c": 3.153}, "sites": [["Mg", "4g", 0.1711, 0.6711, 0], ["Rh", "2c", 0, 0.5, 0.5], ["Rh", "8j", 0.0729, 0.2024, 0.5], ["Al", "2a", 0, 0, 0], ["Si", "4g", 0.3702, 0.8702, 0]], "relaxed_in": "r²SCAN", "starting_structure": "a calculated one from the Alexandria database"}, "ground_state": {"method": "r²SCAN", "program": "dft", "energy_above_hull_meV_per_atom": 46, "magnetic_order": "none"}, "notes_on_the_results": {"notes": ["The free electrons' plasma energy is 3.07 eV (2.3 across c and 4.2 along c). The plasmon is given for light polarised along c, where the crystal conducts best. That polarisation's ε₁ first rises through zero at 0.61 eV, but with an ε₂ of 49 that is too damped to count as a plasmon. The lowest zero that is sharp, or has little loss, is the plasmon at 20.09 eV.", "Up to 8 eV, the mean ε₂ of the transitions between bands has a local peak of 52 at 0.8 eV. For light polarised along c, the ε₂ of the transitions between bands is already over 1 at 0.3 eV, the lowest energy that is looked at, so no onset is given. A clear window, in which it stays under 1 just above the plasmon, is looked for only where the plasmon lies under 5 eV.", "At 633 nm, by axis, ε is 1.8 + 17i across c and −7.9 + 13i along c. Depending on the polarisation, it reflects 49% across c and 62% along c, a contrast of 13 points.", "The absorption of a small sphere of it in water has no strong, clear peak between 0.5 and 5 eV, but rises to 43 μm² per μm³ by 5 eV. The sphere's plasmon needs ε₁ near −3.5 and a small ε₂.", "From 1.35 eV to 2.91 eV, ε₁ is negative for one polarisation and positive for another, and that is the widest of several such stretches. But to count as hyperbolic it has to be larger in size than ε₂ in both, and no such range is 0.05 eV wide. Within that stretch it comes nearest at 2.61 eV, where ε is 1.7 + 12i across c and −1.2 + 7.7i along c."]}, "run_times": {"this_property": ["r²SCAN single point with independent-particle optics (20 atoms, 224 k-points, 112-point k-mesh for the optics, 257 bands, k·p interpolation between the k-points): 4.0 min on 4 vCPUs (AMD EPYC)."]}}